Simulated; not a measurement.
{"material": "amorphous Mg₂Ta₂O₇ on SiGe", "family": "amorphous insulators on silicon, germanium and other cubic channels", "design": {"channel": "SiGe", "host": "Mg", "guest": "Ta", "share": 0.5, "nitrogen": 0}, "what": "one cell of amorphous Mg₂Ta₂O₇", "formula": "Mg20Ta20O70", "method": "Quenched from the melt with the learned potential PET-MAD, which also gave the vibrations, and relaxed with its cell in r²SCAN (our DFT code). The gap with vibrations is from one snapshot, so its difference from the gap at rest is noisy. A gap is at Γ. It passes over one filled level for every 20 anions, and up to as many empty ones that are spread over fewer than ten atoms. The optical permittivity is from r²SCAN in VASP.", "check_against_measurements": {"summary": "This method failed its check, against internal photoemission from one group on 12 channels and photoemission from seven groups on silicon. Between channels, a change in the insulator's conduction edge over the channel's valence edge was 0.68 eV off (root mean square), where 0.5 was allowed and predicting no change gives 0.70. A change of insulator was 0.69 eV off for electrons, against 0.64, and 0.87 for holes, against 0.92. Without silica, both were about twice as far off as predicting no change. Against internal photoemission, the conduction edges of insulators other than silica lay 0.5 eV too low on silicon, on average, and 0.5 eV too high on germanium. Barriers for holes were 0.7 eV too high on average, and Al₂O₃'s and HfO₂'s on silicon 0.9 to 2.3 eV too high. Nine of the alloy channels weren't compared, SiGe among them. The channel's gap, which the barrier for electrons subtracts, is unchecked, as are the density, the permittivity and the bonds.", "properties": {}}, "caveats": ["By our own rule, a cell is partly crystallised if its cations' strongest Bragg peak is over half a perfect crystal's. Glassy ones have 0.15 to 0.4 of it, and some lie between.", "The hybrid's gaps of these glasses can miss those of real films by about 2 eV either way. Silica's is 9.9 eV against a measured 8.9 (Afanas'ev and Stesmans, 2000)."], "quench_ps": 13.8, "partly_crystallised": false, "density_g_cm3": 5.901, "optical_permittivity_zz": 3.499, "gap_ev": {"r2scan": 4.399, "hse06": 5.501, "dielectric_dependent_pbe0": 6.614, "dielectric_dependent_pbe0_with_vibrations": 6.253}, "cations": {"Mg": {"anions_around": 5.05, "median_bond_angstrom": 2.052}, "Ta": {"anions_around": 5.5, "median_bond_angstrom": 1.961}}, "largest_force_left_ev_angstrom": 0.03, "structure_from_learned_potential": {"lattice_angstrom": [[11.401, 0.0, 0.0], [0.0, 11.401, 0.0], [0.0, 0.0, 11.401]], "sites_fractional": [["O", 0.3734, 0.2443, 0.5246], ["Mg", 0.686, 0.687, 0.6583], ["O", 0.1672, 0.4452, 0.9265], ["O", 0.4177, 0.7278, 0.0712], ["Mg", 0.0786, 0.3098, 0.3151], ["O", 0.6741, 0.0947, 0.9479], ["Mg", 0.8968, 0.382, 0.1495], ["O", 0.5145, 0.5465, 0.9196], ["O", 0.9205, 0.7707, 0.1493], ["Ta", 0.3442, 0.3443, 0.3939], ["O", 0.5704, 0.5516, 0.1886], ["Ta", 0.0338, 0.0041, 0.3937], ["O", 0.1416, 0.0548, 0.1014], ["Ta", 0.9184, 0.2617, 0.8662], ["O", 0.989, 0.2811, 0.589], ["O", 0.2441, 0.6063, 0.244], ["O", 0.0719, 0.218, 0.8763], ["Ta", 0.4071, 0.6217, 0.1995], ["Mg", 0.4253, 0.3824, 0.0093], ["O", 0.062, 0.568, 0.6515], ["O", 0.3518, 0.5139, 0.4846], ["Mg", 0.1923, 0.5936, 0.4098], ["Mg", 0.2809, 0.8865, 0.562], ["O", 0.4333, 0.5009, 0.7077], ["Ta", 0.6765, 0.2301, 0.0433], ["O", 0.3737, 0.0371, 0.0012], ["O", 0.0475, 0.8329, 0.6995], ["O", 0.5735, 0.3326, 0.663], ["Mg", 0.5081, 0.8555, 0.4379], ["Ta", 0.0236, 0.723, 0.578], ["O", 0.6958, 0.4702, 0.3597], ["O", 0.4748, 0.8651, 0.9035], ["Ta", 0.8579, 0.1915, 0.5815], ["O", 0.8432, 0.9899, 0.0983], ["O", 0.3989, 0.7603, 0.5373], ["Ta", 0.7241, 0.9865, 0.2107], ["O", 0.2885, 0.2212, 0.2901], ["Ta", 0.9176, 0.8174, 0.8129], ["O", 0.924, 0.4087, 0.8186], ["Ta", 0.1755, 0.5028, 0.0848], ["O", 0.5216, 0.703, 0.7333], ["Mg", 0.4557, 0.9028, 0.0892], ["Ta", 0.2841, 0.1147, 0.1217], ["O", 0.2829, 0.2652, 0.0344], ["O", 0.5931, 0.5867, 0.5235], ["O", 0.2174, 0.3526, 0.7109], ["O", 0.002, 0.8656, 0.9422], ["Ta", 0.2373, 0.2838, 0.8612], ["Ta", 0.4406, 0.6956, 0.8811], ["O", 0.8197, 0.1856, 0.7505], ["O", 0.4254, 0.9937, 0.4912], ["O", 0.4065, 0.4422, 0.2674], ["O", 0.7974, 0.9331, 0.8007], ["Mg", 0.1059, 0.4035, 0.5934], ["O", 0.3651, 0.0071, 0.2232], ["O", 0.4798, 0.7199, 0.3151], ["O", 0.0853, 0.3882, 0.1586], ["O", 0.9179, 0.0451, 0.5277], ["O", 0.4034, 0.3321, 0.8484], ["O", 0.8498, 0.9691, 0.3322], ["O", 0.6729, 0.8132, 0.541], ["O", 0.1709, 0.7438, 0.5118], ["O", 0.5304, 0.3193, 0.39], ["Mg", 0.6338, 0.6383, 0.3403], ["O", 0.7292, 0.3426, 0.173], ["O", 0.3411, 0.5142, 0.0678], ["Mg", 0.0104, 0.9287, 0.1065], ["Ta", 0.3928, 0.0024, 0.8253], ["Mg", 0.7372, 0.915, 0.9723], ["O", 0.0613, 0.8948, 0.277], ["O", 0.8666, 0.5295, 0.0768], ["O", 0.528, 0.297, 0.112], ["O", 0.9267, 0.833, 0.4822], ["O", 0.6593, 0.1315, 0.188], ["O", 0.8544, 0.2569, 0.0186], ["Mg", 0.1366, 0.5882, 0.8214], ["Ta", 0.8629, 0.5239, 0.401], ["Mg", 0.3878, 0.3383, 0.6686], ["Ta", 0.5791, 0.4384, 0.7967], ["O", 0.7018, 0.5311, 0.7517], ["O", 0.1798, 0.3963, 0.4266], ["O", 0.6445, 0.9411, 0.3645], ["O", 0.0095, 0.6165, 0.415], ["O", 0.2908, 0.6681, 0.8401], ["O", 0.1801, 0.0001, 0.4681], ["O", 0.2822, 0.1327, 0.8141], ["O", 0.6445, 0.335, 0.9129], ["O", 0.9757, 0.6472, 0.8561], ["Mg", 0.8824, 0.5452, 0.726], ["Mg", 0.3199, 0.0653, 0.3834], ["Mg", 0.6879, 0.0634, 0.7693], ["Ta", 0.5868, 0.3934, 0.2484], ["O", 0.0379, 0.147, 0.3254], ["O", 0.7985, 0.6692, 0.3424], ["O", 0.3094, 0.9123, 0.7285], ["O", 0.6278, 0.8929, 0.1155], ["O", 0.7016, 0.0564, 0.5827], ["O", 0.9282, 0.3978, 0.3206], ["Mg", 0.5151, 0.1158, 0.5674], ["Mg", 0.9421, 0.7661, 0.3153], ["O", 0.5157, 0.07, 0.739], ["O", 0.8582, 0.7113, 0.6738], ["Mg", 0.6532, 0.3983, 0.5175], ["Ta", 0.9193, 0.6685, 0.0242], ["Ta", 0.445, 0.6131, 0.5832], ["Ta", 0.767, 0.9328, 0.4859], ["O", 0.7962, 0.7503, 0.9355], ["O", 0.0936, 0.6358, 0.0496], ["O", 0.7592, 0.2662, 0.486], ["O", 0.8333, 0.4936, 0.5559]]}, "structure_after_r2scan": {"lattice_angstrom": [[11.317, -0.122, -0.029], [-0.122, 11.246, -0.292], [-0.029, -0.292, 11.562]], "sites_fractional": [["O", 0.3447, 0.25, 0.5056], ["Mg", 0.691, 0.6762, 0.6504], ["O", 0.1678, 0.4434, 0.9232], ["O", 0.4227, 0.7298, 0.0697], ["Mg", 0.0783, 0.3078, 0.2996], ["O", 0.6697, 0.0847, 0.9553], ["Mg", 0.894, 0.3862, 0.1429], ["O", 0.521, 0.5434, 0.9097], ["O", 0.9241, 0.7695, 0.1506], ["Ta", 0.3327, 0.3604, 0.3897], ["O", 0.5729, 0.5551, 0.1919], ["Ta", 0.0411, 0.0063, 0.3997], ["O", 0.1413, 0.0593, 0.1107], ["Ta", 0.9169, 0.2653, 0.8655], ["O", 0.9765, 0.2897, 0.599], ["O", 0.2451, 0.6103, 0.24], ["O", 0.0682, 0.2106, 0.8703], ["Ta", 0.4109, 0.6267, 0.1971], ["Mg", 0.4289, 0.3765, 0.0032], ["O", 0.0657, 0.5692, 0.6502], ["O", 0.341, 0.5245, 0.4831], ["Mg", 0.1899, 0.6004, 0.405], ["Mg", 0.2879, 0.897, 0.5646], ["O", 0.4379, 0.487, 0.6917], ["Ta", 0.6712, 0.2298, 0.044], ["O", 0.3709, 0.0364, 0.0025], ["O", 0.0501, 0.8383, 0.7036], ["O", 0.5591, 0.2999, 0.6548], ["Mg", 0.5094, 0.864, 0.4396], ["Ta", 0.0262, 0.7229, 0.5805], ["O", 0.6921, 0.4655, 0.3626], ["O", 0.4834, 0.865, 0.9072], ["Ta", 0.8484, 0.1911, 0.5865], ["O", 0.848, 0.9901, 0.1075], ["O", 0.4064, 0.7673, 0.5403], ["Ta", 0.7282, 0.9914, 0.2171], ["O", 0.2728, 0.239, 0.2767], ["Ta", 0.9263, 0.8201, 0.8198], ["O", 0.9257, 0.4139, 0.824], ["Ta", 0.1777, 0.5043, 0.0824], ["O", 0.5268, 0.699, 0.7342], ["Mg", 0.4566, 0.9114, 0.0916], ["Ta", 0.2852, 0.1243, 0.1253], ["O", 0.281, 0.2652, 0.0253], ["O", 0.5855, 0.5814, 0.5213], ["O", 0.2087, 0.3448, 0.7083], ["O", 0.0107, 0.8658, 0.9514], ["Ta", 0.2315, 0.2801, 0.8562], ["Ta", 0.4469, 0.6935, 0.8842], ["O", 0.8113, 0.1888, 0.7536], ["O", 0.4318, 0.0057, 0.4997], ["O", 0.4053, 0.4527, 0.2659], ["O", 0.8075, 0.9357, 0.8133], ["Mg", 0.106, 0.4025, 0.5872], ["O", 0.3709, 0.0262, 0.2269], ["O", 0.4814, 0.7286, 0.316], ["O", 0.0818, 0.3913, 0.1506], ["O", 0.9192, 0.0489, 0.5272], ["O", 0.3998, 0.3346, 0.8406], ["O", 0.8557, 0.9533, 0.3339], ["O", 0.6764, 0.799, 0.527], ["O", 0.1733, 0.7508, 0.5162], ["O", 0.5159, 0.3259, 0.3866], ["Mg", 0.633, 0.6438, 0.3539], ["O", 0.7224, 0.3566, 0.163], ["O", 0.3465, 0.5121, 0.0648], ["Mg", 0.0148, 0.929, 0.1167], ["Ta", 0.3951, 0.9985, 0.8302], ["Mg", 0.7384, 0.914, 0.9792], ["O", 0.0708, 0.8918, 0.2841], ["O", 0.8671, 0.5274, 0.0645], ["O", 0.5186, 0.2877, 0.1131], ["O", 0.9296, 0.8309, 0.4873], ["O", 0.6707, 0.1399, 0.1916], ["O", 0.8496, 0.2576, 0.0138], ["Mg", 0.1385, 0.5824, 0.8208], ["Ta", 0.862, 0.5206, 0.3973], ["Mg", 0.3751, 0.3235, 0.66], ["Ta", 0.5705, 0.4208, 0.7892], ["O", 0.6967, 0.5088, 0.7361], ["O", 0.1661, 0.4062, 0.4198], ["O", 0.6484, 0.9506, 0.3706], ["O", 0.0103, 0.6178, 0.4147], ["O", 0.2979, 0.6609, 0.8372], ["O", 0.1875, 0.011, 0.4747], ["O", 0.2864, 0.1284, 0.8089], ["O", 0.6304, 0.3248, 0.9119], ["O", 0.9811, 0.6487, 0.8548], ["Mg", 0.8843, 0.5403, 0.7227], ["Mg", 0.3299, 0.0864, 0.3958], ["Mg", 0.6921, 0.0547, 0.7801], ["Ta", 0.5796, 0.3964, 0.2477], ["O", 0.038, 0.1462, 0.3316], ["O", 0.8004, 0.6639, 0.3385], ["O", 0.3124, 0.9005, 0.7329], ["O", 0.6287, 0.8952, 0.1224], ["O", 0.7081, 0.0445, 0.5946], ["O", 0.9237, 0.3918, 0.3122], ["Mg", 0.5389, 0.1164, 0.5861], ["Mg", 0.9422, 0.7664, 0.3153], ["O", 0.5215, 0.0607, 0.7478], ["O", 0.8602, 0.7094, 0.6792], ["Mg", 0.6388, 0.3916, 0.5138], ["Ta", 0.9218, 0.6686, 0.0207], ["Ta", 0.4434, 0.6194, 0.5892], ["Ta", 0.7725, 0.9254, 0.4848], ["O", 0.7992, 0.7498, 0.9357], ["O", 0.0981, 0.6374, 0.0479], ["O", 0.745, 0.2571, 0.4924], ["O", 0.8358, 0.4998, 0.5509]]}, "run_times": ["r²SCAN and HSE06 on the channel's crystal in our DFT code (8 atoms): 40 s on 16 vCPUs (AMD EPYC).", "melt, quench and vibrations of the glass with PET-MAD, 6 runs (110 atoms): 1,496 to 3,610 s each on 4 vCPUs (AMD EPYC).", "r²SCAN relaxation of the glass in our DFT code, 6 runs (110 atoms): 138 to 618 s each on 16 vCPUs (AMD EPYC, Intel Xeon).", "levels of the glass in our DFT code, once with HSE06 and twice with dielectric-dependent PBE0, 6 runs (110 atoms): 251 to 332 s each on 16 vCPUs (AMD EPYC).", "melt and quench of the insulator on the channel with PET-MAD, 10 runs (225 atoms): 567 to 3,404 s each on 16 vCPUs (AMD EPYC, Intel Xeon).", "r²SCAN relaxation of the stack in our DFT code, 10 runs (225 atoms): 135 to 508 s each on 16 vCPUs (AMD EPYC, Intel Xeon)."]}